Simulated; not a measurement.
{"formula": "Y3BC3", "space_group": "Cmcm", "property": "orbital make-up of the electronic states", "method": {"name": "r²SCAN, with Löwdin's projections of the states", "program": "our DFT code", "known_error": "In our tests on 61 crystals, our DFT code and VASP agreed within 0.05 eV on a centre and 1 point on a share nine times in ten, but another choice of orbitals often changes a share by 10 to 60% of itself, and typically moves a centre by 0.1 eV, or by 0.3 for an early metal's d and 0.7 for a metal's p."}, "notes": ["Our DFT code projects the states on free atoms' orbitals, made orthogonal by Löwdin's method, and our own script averages over energy, so counts and shares are approximate.", "A shell's centre is the mean energy of the middle 80% of its filled states, over all its element's atoms, and its marks are the means around their 10% and 90% points. Its count includes its share of the bonds, so a formally empty shell has one too.", "Energies are from the Fermi level, and states are counted down to −17 eV. A shell may have gaps between its marks, so its centre is a mean and needn't be a level. Weight in a distant band can pull a mark far out, and the centre too.", "Densities of states are of both spins, and are converged to about 5%, except beside narrow peaks and in dips. Those at the Fermi level are averaged over about 0.1 eV, so beside a steep edge they take in its tail.", "The rest of the states lies in shells that aren't named, such as most elements' outer s, or in no orbital, as between the atoms. Most metals' empty p shells aren't projected on, so their neighbours' counts and shares take in part of that weight.", "The d shell of Y is wide enough to take in part of the neighbours' states, so its weight in the filled states and at the Fermi level can be too high."], "values": {"filled_shells": {"Y 4d": {"electrons_per_atom": 1.8, "centre_eV": null, "lower_mark_eV": null, "upper_mark_eV": -1.1}, "B 2p": {"electrons_per_atom": 2.3, "centre_eV": null, "lower_mark_eV": null, "upper_mark_eV": -3.1}, "C 2p": {"electrons_per_atom": 3.4, "centre_eV": -2.56, "lower_mark_eV": -4.9, "upper_mark_eV": -1.1}}, "states_at_the_fermi_level_per_eV_per_atom": 0.092, "mean_states_per_eV_per_atom_in_ranges_from_the_fermi_level": {"−1.5 to 0 eV": 0.42, "−0.3 to 0 eV": 0.071, "0 to 0.3 eV": 0.11, "0 to 1.5 eV": 0.26}, "shares_at_the_fermi_level_percent": {"Y 4d": 59, "C 2p": 37, "B 2p": 1, "the rest": 3}, "states_at_the_fermi_level_per_eV_per_atom_of_its_element": {"Y 4d": 0.13, "B 2p": 0.007, "C 2p": 0.079}}, "structure": {"cell": {"a": 5.138, "b": 5.18, "c": 15.951}, "sites": [["Y", "4c", 0, 0.0878, 0.25], ["Y", "8f", 0, 0.417, 0.6025], ["B", "4a", 0, 0, 0], ["C", "4c", 0, 0.5984, 0.25], ["C", "8f", 0, 0.0943, 0.0859]], "relaxed_in": "r²SCAN", "starting_structure": "a calculated one from the Open Quantum Materials Database"}, "ground_state": {"method": "r²SCAN", "program": "our DFT code", "energy_above_hull_meV_per_atom": 0, "magnetic_order": "none"}, "notes_on_the_results": {"notes": ["Part of Y 4d lies far down, among the s bands, which pull its lower mark down to −9.1 eV, and can pull its centre too, which comes out at −2.98 eV, so neither is given as a value.", "Part of B 2p lies far down, among the s bands, which pull its lower mark down to −11.4 eV, and can pull its centre too, which comes out at −5.99 eV, so neither is given as a value.", "Within 1.5 eV of the Fermi level the density of states, per eV and atom and averaged over about 0.1 eV, is highest (1.36) at the lower end of that range. Within 1.5 eV of the Fermi level it is lowest (0.068) at −0.20 eV."]}, "run_times": {"this_property": ["Our DFT code, r²SCAN single point with density of states (14 atoms, 300 k-points, 1,620-point k-mesh for the density of states): 26 s on 16 vCPUs (AMD EPYC)."]}}